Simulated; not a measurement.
{"formula": "FeB", "space_group": "Pnma", "property": "relaxed structure and ground state", "method": {"name": "vdW-DF-cx", "program": "VASP 6.6.1", "in_general": "The crystal is relaxed with density functional theory in VASP, a plane-wave PAW code, using vdW-DF-cx, a nonlocal van der Waals functional, with spin. DFT starts from a learned potential's guess (PET-MAD or PET-OMat) where that lies near the starting structure, and from the starting structure too where the guess goes far. A few collinear magnetic orders are tried wherever a moment survives, and the relaxation keeps the starting symmetry unless such an order lowers it. All this is at 0 K, for perfectly ordered crystals, without zero-point energy, spin–orbit coupling or a Hubbard U. VASP gives the energies, forces and stresses, and our own optimiser moves the atoms and the cell, with the stress corrected for the finite cutoff.", "caveats": ["This functional's exchange is a GGA's, which makes a magnetic insulator's gap far too narrow, or closes it. In our test rev-vdW-DF2 gave NiCl₂ 1.0 eV, where HSE06 gave 4.2."]}, "notes": ["This functional's exchange is a GGA's, which makes a magnetic insulator's gap far too narrow, or closes it. In our test rev-vdW-DF2 gave NiCl₂ 1.0 eV, where HSE06 gave 4.2."], "values": {"volume_Å3_per_atom": 7.81, "density_g_per_cm3": 7.09, "formation_energy_eV_per_atom": -0.416, "band_gap_eV": 0.0, "magnetic_order": "ferromagnetic", "net_spin_moment_μB_per_formula_unit": 1.13, "largest_atomic_spin_moment_μB": 1.16}, "structure": {"cell": {"a": 5.355, "b": 2.94, "c": 3.968}, "sites": [["Fe", "4c", 0.1778, 0.25, 0.1207], ["B", "4c", 0.0353, 0.25, 0.6212]], "relaxed_in": "vdW-DF-cx", "starting_structure": "a measured one from the Crystallography Open Database", "before_relaxation": {"space_group": "Pnma", "cell": {"a": 5.502, "b": 2.948, "c": 4.06}, "sites": [["Fe", "4c", 0.1771, 0.25, 0.1199], ["B", "4c", 0.0363, 0.25, 0.6141]]}}, "measured": ["Measured at 300 K: a = 5.502 Å, b = 2.948 Å and c = 4.060 Å (Bocarsly et al., Chemistry of Materials, 2019; COD 4003012). The relaxed volume is 5.1% smaller. In the measured cell, the relaxed fractional coordinates put every atom within 0.03 Å of its measured place."], "notes_on_the_results": {"notes": ["Relaxed FeB: space group Pnma, 8 atoms in the primitive cell, 7.81 Å³ per atom, 7.09 g/cm³", "Neighbours: Fe has 7 B (3 at 2.12, 3 at 2.13 and 1 at 2.14 Å) and 10 Fe (6 at 2.59, 2 at 2.87 and 2 at 2.94 Å). B has 2 B at 1.80 Å (110° apart) and 7 Fe (3 at 2.12, 3 at 2.13 and 1 at 2.14 Å).", "Formation energy: −0.416 eV per atom, from ferromagnetic bcc Fe (space group Im-3m) and α-rhombohedral B (space group R-3m).", "Magnetism: ferromagnetic, with a net moment of 1.13 μB per formula unit (μ₀M = 0.845 T). The moments within atomic spheres, whose radii are about 0.4 of each atom's shortest bond and so grow with it, are Fe 1.16, B −0.04 μB.", "This is the lowest state found from 19 collinear starts. On the structure relaxed from parallel spins, rougher runs with fewer k-points give the states these energies in meV per Fe, by the share of Fe–Fe pairs that are opposed: parallel, 0; 1/3 at 2.59 Å and half at 2.87 Å, +38; 5/12 at 2.59 Å and 1/4 at 2.87 Å, +47; all at 2.59 Å and none at 2.87 Å, +64. With each relaxed and with the full k-points, the best other state lies 26 meV per Fe higher. The list leaves out further states, from +65 up.", "Band gap (vdW-DF-cx): none, so it is a metal. The density of states at the Fermi level, averaged over about 0.1 eV, is 0.83 per eV per atom. Its spin polarisation is 77%, in favour of the minority spin."]}, "run_times": {"this_calculation": ["VASP, vdW-DF-cx single point, 16 runs (8 atoms): from 28 s (360 k-points, light settings) to 2.0 min (700 k-points, spin-polarised) on 16 vCPUs, summing to 19 min.", "VASP, vdW-DF-cx single point, 12 runs (spin-polarised): from 2.4 min (16 atoms, 150 k-points, light settings) to 20 min (32 atoms, 96 k-points, light settings) on 32 vCPUs, summing to 91 min.", "The learned potential PET-OMat, finite-difference Hessian to precondition DFT's relaxation, 4 runs: from 10 s (8 atoms) to 12 s (32 atoms) on 4 vCPUs (AMD EPYC), summing to 43 s.", "VASP, vdW-DF-cx relaxation (8 atoms, 320 k-points, spin-polarised, 4 steps): 4.2 min on 16 vCPUs (AMD EPYC).", "VASP, vdW-DF-cx relaxation, 3 runs (spin-polarised): from 21 min (16 atoms, 150 k-points, 10 steps) to 33 min (32 atoms, 84 k-points, 4 steps) on 32 vCPUs, summing to 77 min.", "VASP, vdW-DF-cx single point with band energies (8 atoms, 700 k-points, bands at 310 k-points, spin-polarised): 4.5 min on 16 vCPUs (AMD EPYC).", "Together these used 97 vCPU-hours."]}}